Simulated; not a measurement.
{"formula": "Mo6Fe3NiN2", "space_group": "P2_1", "property": "Bader charges", "method": {"name": "r²SCAN, with Bader's analysis of the density", "program": "our DFT code", "known_error": "In our tests on over 100 crystals, our DFT code's and VASP's mean charges of an element differed by 0.01 e in the median, and by about 0.3 e at most, in perchlorates, where our DFT code's match a calculation with all the electrons."}, "notes": ["Sites are numbered by element in the order of the structure's list, and are given only where an element's atoms differ by 0.05 e or more.", "A Bader charge is not an oxidation state: in a salt it's usually smaller, and in an alloy it also counts how the atoms share the space.", "Our own script averages the atoms' charges, and gives any maximum of the density on a bond between two like atoms of a non-metal or metalloid to those atoms.", "Electrons between the atoms, as in an electride, count as an atom's unless the density has a maximum there.", "The remaining notes are on the crystal's structure and ground state.", "r²SCAN can give a metal moments that are too large, or that the real one lacks, and can choose the wrong order."], "structure": {"cell": {"a": 6.684, "b": 6.667, "c": 6.701, "beta": 90.74}, "sites": [["Mo", "2a", 0.0468, 0, 0.0462], ["Mo", "2a", 0.1264, 0.3262, 0.2998], ["Mo", "2a", 0.202, 0.5799, 0.6234], ["Mo", "2a", 0.2936, 0.6745, 0.1257], ["Mo", "2a", 0.3784, 0.9188, 0.7949], ["Mo", "2a", 0.4553, 0.2522, 0.5475], ["Fe", "2a", 0.0718, 0.198, 0.6791], ["Fe", "2a", 0.3201, 0.3044, 0.9311], ["Fe", "2a", 0.4289, 0.0531, 0.1818], ["Ni", "2a", 0.1831, 0.9442, 0.4337], ["N", "2a", 0.125, 0.7513, 0.8717], ["N", "2a", 0.3744, 0.5025, 0.3758]], "relaxed_in": "r²SCAN", "starting_structure": "a calculated one from the Materials Project"}, "values": {"mean_charges_e": {"Mo": 0.64, "Fe": -0.07, "Ni": -0.56, "N": -1.55}, "charges_of_unlike_sites_e": {"Fe1": -0.01, "Fe2": -0.12, "Fe3": -0.07}, "mean_basin_volumes_Å3": {"Mo": 13.8, "Fe": 12.2, "Ni": 12.8, "N": 8.4}}, "ground_state": {"method": "r²SCAN", "program": "our DFT code", "energy_above_hull_meV_per_atom": 39, "magnetic_order": "ferromagnetic"}, "run_times": {"this_property": ["Our DFT code, r²SCAN single point with Bader charges (24 atoms, 288 k-points, spin-polarised): 12 min on 16 vCPUs (Intel Xeon)."]}}